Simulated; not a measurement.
{"formula": "NaLi2CrF6", "space_group": "R3", "property": "effective masses", "method": {"name": "r²SCAN+U without spin–orbit coupling or phonons, as the bare bands' conductivity masses, averaged over each edge's carriers at 300 K", "program": "The DFT code and BoltzTraP2 26.3.1"}, "notes": ["A carrier's mass is the harmonic mean over directions.", "The distance to the next band is the least at one k-point, among the states within 0.1 eV of the edge.", "A density-of-states mass is that of one band with both spins which would hold as many carriers.", "The moments are held in their order, which a real crystal may have lost at 300 K. Another order, even of nearly the same energy, can halve or double a heavy mass.", "These masses can depend strongly on the U, and with the same U two codes differed by a quarter in one of our tests. Real carriers in such a crystal may hop as small polarons, which are left out.", "Coordinates of k are in the reciprocal axes of the conventional cell.", "The remaining notes are on the crystal's structure and ground state.", "In our tests on five chlorides and bromides, the gap in r²SCAN with a U was up to 1.5 eV too narrow. We have tested no fluoride, whose gap may be several eV too narrow.", "r²SCAN+U can choose the wrong magnetic order, or give one to a crystal that really has none."], "caution": "Some of these results are doubtful; see the notes after them.", "values": {"electron_mass_mₑ": 21, "electron_masses_by_direction_mₑ": {"in the ab plane": 22, "along c": 19}, "electron_density_of_states_mass_mₑ": 20, "effective_density_of_conduction_states_at_300_K_per_cm3": 2.3e+21, "conduction_bottom_at": "near k = (0.16, 0.32, 0.93)", "distance_to_the_next_conduction_band_of_its_spin_eV": 0.02, "distance_to_the_conduction_bottom_of_the_other_spin_eV": 0.85, "hole_mass_mₑ": 22, "hole_masses_by_direction_mₑ": {"in the ab plane": 27, "along c": 16}, "hole_density_of_states_mass_mₑ": 25, "effective_density_of_valence_states_at_300_K_per_cm3": 3.2e+21, "valence_top_at": "zone-boundary point k = (0.5, 0, 0.5)", "distance_to_the_next_valence_band_of_its_spin_eV": 0.0, "distance_to_the_valence_top_of_the_other_spin_eV": 2.32}, "structure": {"cell": {"a": 5.131, "c": 14.176}, "sites": [["Na", "3a", 0, 0, 0], ["Li", "3a", 0, 0, 0.2052], ["Li", "3a", 0, 0, 0.7184], ["Cr", "3a", 0, 0, 0.5115], ["F", "9b", 0.0149, 0.3449, 0.107], ["F", "9b", 0.058, 0.6972, 0.2615]], "relaxed_in": "r²SCAN+U (U = 1 eV on Cr)", "starting_structure": "a calculated one from the Alexandria database"}, "ground_state": {"method": "r²SCAN+U", "program": "dft", "energy_above_hull_meV_per_atom": 23, "magnetic_order": "ferromagnetic", "kind_of_order_is_decided_in_this_method": false}, "notes_on_the_results": {"notes": ["The conduction band comes within 0.02 eV of its bottom at the zone-boundary point k = (0, 0.5, 1) too.", "The valence band comes within 0.02 eV of its top at the zone-boundary point k = (0, 0.5, 1) too.", "The remaining notes are on the crystal's structure and ground state.", "The magnetic order is undecided, since the lowest states are too close to rank with confidence."], "on_the_method": {"known_error": "We have no test on magnets or on bands as narrow as its electrons' and holes', whose masses depend strongly on the functional and the U, and whose real carriers often hop as small polarons."}}, "run_times": {"this_property": ["r²SCAN+U single point with band energies, 5 runs (10 atoms, 8×8×8 k-mesh, spin-polarised): from 13 s (bands at 78 k-points) to 37 s (bands at 320 k-points) on 16 vCPUs, summing to 99 s.", "BoltzTraP2, band interpolation and Boltzmann transport (10 atoms, 5 bands, 347 irreducible k-points): 7 s on 4 vCPUs (AMD EPYC).", "Together these used 27 vCPU-minutes."]}}